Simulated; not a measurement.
{"formula": "C22H24CdCl2N8O2S2", "space_group": "P-1", "property": "effective masses", "method": {"name": "r²SCAN+rVV10 without spin–orbit coupling or phonons, as the bare bands' conductivity masses, averaged over each edge's carriers at 300 K", "program": "The DFT code and BoltzTraP2 26.3.1"}, "notes": ["A carrier's mass is the harmonic mean over directions.", "The distance to the next band is the least at one k-point, among the states within 0.1 eV of the edge.", "Values are capped at 50 mₑ. A heavier mass is only rough, and the interpolation's noise can make it far too light.", "Coordinates of k are in the reciprocal axes of the conventional cell.", "The remaining notes are on the crystal's structure and ground state.", "In a crystal of molecules, the gap in r²SCAN+rVV10 was typically 35 to 45% narrower than by G₀W₀ in our tests."], "structure": {"cell": {"a": 6.568, "b": 8.449, "c": 11.96, "alpha": 95.01, "beta": 103.93, "gamma": 104.35}, "sites": [["Cd", "1a", 0, 0, 0], ["C", "2i", 0.0199, 0.5717, 0.3101], ["C", "2i", 0.0404, 0.6007, 0.668], ["C", "2i", 0.0809, 0.8229, 0.2276], ["C", "2i", 0.2085, 1.0056, 0.3867], ["C", "2i", 0.2819, 0.9896, 0.5988], ["C", "2i", 0.2854, 0.0834, 0.508], ["C", "2i", 0.3554, 0.0668, 0.7141], ["C", "2i", 0.3646, 0.2559, 0.5348], ["C", "2i", 0.3777, 0.3505, 0.1046], ["C", "2i", 0.433, 0.2384, 0.7402], ["C", "2i", 0.437, 0.3322, 0.6501], ["O", "2i", 0.3145, 0.2149, 0.0113], ["N", "2i", 0.099, 0.697, 0.3938], ["N", "2i", 0.1171, 0.9698, 0.1953], ["N", "2i", 0.1341, 0.8386, 0.3459], ["N", "2i", 0.1974, 0.084, 0.2953], ["H", "2i", -0.0069, 0.3984, 0.4256], ["H", "2i", 0.0483, 0.3245, 0.2947], ["H", "2i", 0.2137, 0.6595, 0.7097], ["H", "2i", 0.2223, 0.8565, 0.5782], ["H", "2i", 0.2487, 0.4125, 0.0914], ["H", "2i", 0.3515, -0.0068, 0.784], ["H", "2i", 0.3697, 0.3283, 0.4646], ["H", "2i", 0.4445, 0.1771, 1.0122], ["H", "2i", 0.3951, 0.306, 0.1887], ["H", "2i", 0.5309, 0.4368, 0.1029], ["H", "2i", 0.4915, 0.2973, 0.8305], ["H", "2i", 0.5013, 0.5341, 0.33], ["S", "2i", 0.0142, 0.3823, 0.8331], ["Cl", "2i", 0.2074, 0.7905, 0.9556]], "relaxed_in": "r²SCAN+rVV10", "starting_structure": "a measured one from the Crystallography Open Database"}, "values": {"electron_mass_mₑ": 7.1, "electron_masses_by_direction_mₑ": {"at 10° from the normal to the ac plane": 2.9, "at 8° from a": 17, "at 8° from the normal to the ab plane": "over 50"}, "electron_density_of_states_mass_mₑ": 8.8, "effective_density_of_conduction_states_at_300_K_per_cm3": 6.6e+20, "conduction_bottom_at": "zone-boundary point k = (0, 0.5, −0.5)", "distance_to_the_next_conduction_band_eV": 0.02, "hole_mass_mₑ": 12, "hole_masses_by_direction_mₑ": {"at 2° from a": 4.7, "at 10° from [111]": 35, "at 17° from [01−1]": "over 50"}, "hole_density_of_states_mass_mₑ": 12, "effective_density_of_valence_states_at_300_K_per_cm3": 1.1e+21, "valence_top_at": "zone-boundary point k = (0, 0, 0.5)", "distance_to_the_next_valence_band_eV": 0.0}, "ground_state": {"method": "r²SCAN+rVV10", "program": "dft", "energy_above_hull_meV_per_atom": 272, "magnetic_order": "none"}, "notes_on_the_results": {"notes": ["Electrons, whose edge lies at the zone-boundary point k = (0, 0.5, −0.5): 2.91 mₑ at 10° from the normal to the ac plane, 16.9 at 8° from a and 53 at 8° from the normal to the ab plane, with a harmonic mean of 7.11. Their density-of-states mass, with all bands and valleys, is 8.80 mₑ. At the edge's own wavevector, the next band lies 0.10 eV higher. Among the states within 0.1 eV of the edge, that vertical distance falls to about 0.02 eV.", "Holes, whose edge lies at the zone-boundary point k = (0, 0, 0.5): 4.73 mₑ at 2° from a, 34.7 at 10° from [111] and 320 at 17° from [01−1], with a harmonic mean of 12.3. Their density-of-states mass, with all bands and valleys, is 12.2 mₑ. At the edge's own wavevector, the next band lies 0.02 eV lower. Among the states within 0.1 eV of the edge, that vertical distance falls to zero.", "The remaining notes are on the crystal's structure and ground state.", "Its volume ends 6% smaller than in the measured structure from which it began. The calculation leaves out thermal and zero-point expansion."], "on_the_method": {"known_error": "We have no test on crystals of molecules or on bands as narrow as its electrons' and holes', whose masses depend strongly on the functional, and whose real carriers often hop as small polarons."}}, "run_times": {"this_property": ["r²SCAN+rVV10 single point with band energies, 5 runs (61 atoms, 18 k-points): from 6 s (bands at 1 k-point) to 64 s (bands at 320 k-points) on 16 vCPUs (AMD EPYC), summing to 3.0 min.", "BoltzTraP2, band interpolation and Boltzmann transport (61 atoms, 4 bands, 282 irreducible k-points): 3 s on 4 vCPUs (AMD EPYC).", "Together these used 49 vCPU-minutes."]}}